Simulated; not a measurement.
{"step": "Ir(acac)2* → Ir(acac)* + acac*", "abbreviations": {"acac": "acetylacetonate, C5H7O2"}, "face": "Ir(100)", "about": "Part of a network of reactions for the thermal atomic layer deposition of Ir on itself. The slab was cut from the crystal at rev-vdW-DF2's lattice (a = 3.859 Å), and is 7.7 Å thick, with its lowest 60% of atoms held. In rev-vdW-DF2 its surface energy is 22% above that of the lowest face that was tried, (111). In rev-vdW-DF2's tests of this slab with Cl, CO and an adatom, a finer k-mesh than the energies' moved an energy of adsorption by up to 0.009 eV (0.5%), a wider cell (where the site was the same) by 0.02 eV (0.9%), and more held layers by 0.06 eV (3.3%), where the percentages are of those energies' mean size. This face is as it was cut. A real clean Ir(100) takes on a denser, nearly hexagonal top layer, which many adsorbates undo, and which wasn't calculated.", "method": "Plane-wave PAW DFT in our DFT code. rev-vdW-DF2 made the structures and vibrations, from starts that learned potentials proposed, and r²SCAN+rVV10, optB88-vdW and RPBE are single points on those structures. optB88-vdW is close kin to rev-vdW-DF2, so their agreement shows little, and RPBE has no dispersion, so it binds large fragments too weakly. A star marks what is adsorbed. Each fragment is alone in its cell on a clean face, where a film that grows is crowded and rough. Energies are electronic, with no zero-point energy unless they say so. The slab is Ir125, with its lowest 75 atoms held, in a cell of 1.86 nm² by 25 Å, with a dipole correction. Its k-mesh is 2×2 shifted for structures and 3×3 shifted for energies, which are extrapolated from a Gaussian smearing of 0.2 eV. Each energy had a search for lower electronic states. rev-vdW-DF2's also tested for a magnet, and the other methods have spin only where it found one. Wavenumbers are with the slab held still, so by the reduced mass the stretch of a bond to one of its atoms is too low, by up to about half where that atom is much the lighter. Reactants and products are each at their lowest found, and apart, from runs that aren't among those timed here. Atoms count as bonded within 1.22 times the sum of their covalent radii plus 0.1 Å, and hollows of different stacking aren't told apart.", "search": "The learned potential PET-MAD began 32 scans, and refined the lowest, which it also tried at 24 other places. Another learned potential climbed from 32 copies of the lowest tops. A second search began from a low pose of Ir(acac)2* that DFT had relaxed. DFT tried 2 of the lowest paths, and a lower one may exist. Moves between sites and conformers are taken to be faster than the step. One calculator jumped between all these structures, which is the likely cause of any warning on its trajectory's energy.", "known_errors": ["Against 15 barriers of small molecules on Ru, Rh, Ir and NiAl, derived from measurements (three are those of functionals that match molecular beams, one of them RPBE), the mean absolute error was 0.41 eV (46% of the mean size) in rev-vdW-DF2, 0.50 (55%) in r²SCAN+rVV10, 0.35 (39%) in optB88-vdW and 0.16 (18%) in RPBE. On average rev-vdW-DF2 put the 7 from the gas 0.56 eV (77%) too low, the 5 splittings on the surface 0.29 eV (31%) too low and the 3 recombinations 0.28 eV (22%) too high. In rev-vdW-DF2, 29 differences between them of over 0.2 eV (0.87 on average) were 58% off, and 86% had the right sign. So rev-vdW-DF2 missed our pass mark (0.2 eV and 25%, with differences under 50% off and 85% right in sign). RPBE met it. Trends between faces are barely tested. No measured case had a halogen, a precursor or a large ligand, or was on Mo or a silicide.", "In all 26 whole reactions that were checked against tabulated enthalpies (of metal halides, carbonyls and RuO₄), all four methods put the way from the gaseous precursor to the film too far uphill, by a mean 1.6 to 1.9 eV a molecule (47% to 57% of the mean size). Their spread doesn't show this error, and how it's shared among the steps is unknown.", "A random 162 steps were searched again on PET-MAD alone, about three times as hard and from another seed. In rev-vdW-DF2 its top was over 0.1 eV lower (about 14% of a typical barrier) in 24, and that much higher in 11. Only 10 of the lower ones were converged saddles that lead to the products, and those were at most 0.5 eV lower.", "As a test of the program alone, VASP made r²SCAN+rVV10 single points on the same structures for 1099 steps of smaller fragments without spin. Its barriers differed from our DFT code's by a mean 0.004 eV (0.6% of their mean size), and by at most 0.03."], "outcome": "The top is a saddle that was converged on DFT's forces, with a negative curvature along its mode. DFT relaxations from its two sides gave the structures before and after it. Those could stop at 0.05 eV/Å, so either may be a shelf and no true minimum.", "top_above_the_reactants_eV": {"rev-vdW-DF2": 0.77, "r²SCAN+rVV10": 0.76, "optB88-vdW": 0.76, "RPBE": 0.78, "range": "0.02 eV, 3% of their mean size (0.01 eV without RPBE)"}, "reaction_energy_eV": {"rev-vdW-DF2": -0.37, "r²SCAN+rVV10": -0.44, "optB88-vdW": -0.29, "RPBE": -0.34, "range": "0.15 eV, 42% of their mean size (0.15 eV without RPBE)", "signs": "agree"}, "rates": {"about": "By transition-state theory, at kT/h over the highest in free energy of the top and the two sides, with no tunnelling, diffusion or count of equivalent paths. Where two fragments meet, a constant is per site, and is to be multiplied by both coverages. The adsorbate's atoms vibrate harmonically on a rigid slab, with imaginary modes and those under 50 cm⁻¹ raised to that, which understates the entropy of what is loosely bound.", "°C": [200, 300, 400], "forward": {"rev-vdW-DF2_zero_point_change_to_the_top_eV": -0.01, "rev-vdW-DF2_prefactor_over_the_top_at_300_°C_per_s": "5.4e+12", "log10_rate_constant_per_s": {"rev-vdW-DF2": [4.5, 6.0, 7.0], "r²SCAN+rVV10": [4.7, 6.1, 7.1], "optB88-vdW": [4.7, 6.1, 7.1], "RPBE": [4.5, 6.0, 7.0], "range": [0.2, 0.1, 0.1], "range_without_RPBE": [0.2, 0.1, 0.1]}}, "backward": {"rev-vdW-DF2_zero_point_change_to_the_top_eV": -0.01, "rev-vdW-DF2_prefactor_over_the_top_at_300_°C_per_s": "2.8e+13", "log10_rate_constant_per_s": {"rev-vdW-DF2": [1.3, 3.4, 5.0], "r²SCAN+rVV10": [0.8, 3.0, 4.6], "optB88-vdW": [2.4, 4.3, 5.7], "RPBE": [1.6, 3.7, 5.2], "range": [1.6, 1.3, 1.1], "range_without_RPBE": [1.6, 1.3, 1.1]}}}, "in_rev-vdW-DF2": {"apart": {"Ir(acac)2*": "Ir to 4 Ir; C to 1 Ir (×4); O to 1 Ir; O to 2 Ir", "Ir(acac)*": "Ir to 4 Ir; C to 1 Ir (×3); O to 1 Ir", "acac*": "C to 1 Ir (×2); O to 1 Ir (×2); C to 2 Ir"}, "along_the_path": {"before": {"eV_against_the_top_on_the_structures_mesh": -0.27, "parting_Ir1–O15_Å": 2.15, "bonded": "Ir to 4 Ir; C to 1 Ir (×4); O to 1 Ir; O to 2 Ir"}, "top": {"eV_against_the_top_on_the_structures_mesh": 0.0, "parting_Ir1–O15_Å": 2.44, "bonded": "Ir to 4 Ir; C to 1 Ir (×4); O to 1 Ir; O to 2 Ir"}, "after": {"eV_against_the_top_on_the_structures_mesh": -0.34, "parting_Ir1–O15_Å": 2.71, "bonded": "Ir to 4 Ir; C to 1 Ir (×4); O to 1 Ir (×2); C to 2 Ir; O to 2 Ir"}}, "at_the_top": {"bonds_to_the_slab_Å": {"Ir1–Ir(s)": [2.52, 2.54, 2.58, 2.59], "C6–Ir(s)": [2.15], "O7–Ir(s)": [2.04], "C8–Ir(s)": [2.22], "C20–Ir(s)": [2.24], "O21–Ir(s)": [2.05, 2.23], "C22–Ir(s)": [2.16]}, "own_bonds_Å": {"C2–C6": 1.52, "C6–O7": 1.38, "C6–C8": 1.52, "C8–C10": 1.46, "C10–C11": 1.51, "C10–O15": 1.28, "C16–C20": 1.52, "C20–O21": 1.42, "C20–C22": 1.5, "C22–C24": 1.48, "C24–C25": 1.51, "Ir1–O29": 2.1, "C24–O29": 1.27}, "bader_charge_e": -0.92, "bader_charges_e": {"Ir1": 0.44, "C2": 0.03, "C6": 0.47, "O7": -0.95, "C8": -0.12, "C10": 0.78, "C11": 0.01, "O15": -1.08, "C16": 0.03, "C20": 0.38, "O21": -0.92, "C22": -0.12, "C24": 0.8, "C25": 0.01, "O29": -1.09}, "work_function_eV": {"clean": 5.81, "with_it": 4.78}, "d_band_centre_of_the_bonded_atoms_when_clean_eV": -2.03, "largest_move_of_a_slab_atom_Å": 0.2, "wavenumbers_cm-1": "151i 80 84 89 93 109 116 124 132 139 140 148 150 161 195 201 213 219 235 248 261 290 290 350 352 371 431 442 458 485 504 527 539 585 606 636 646 783 787 819 854 912 914 932 937 968 978 989 995 1000 1002 1046 1065 1120 1137 1155 1174 1309 1329 1333 1335 1337 1340 1380 1393 1406 1409 1413 1417 1420 1421 1423 1433 2909 2911 2926 2931 2988 2991 2994 2997 2999 3015 3023 3030 3040 3044", "structure_Å": "Ir1 0.00 0.00 1.73; C2 -1.89 -4.38 3.05; H3 -1.71 -5.46 2.98; H4 -2.95 -4.19 2.86; H5 -1.64 -4.04 4.07; C6 -1.03 -3.61 2.05; O7 -1.35 -2.27 2.08; C8 0.44 -3.97 2.11; H9 0.57 -4.98 2.51; C10 1.48 -3.07 2.59; C11 2.65 -3.65 3.33; H12 2.74 -4.73 3.20; H13 2.51 -3.42 4.41; H14 3.58 -3.15 3.01; O15 1.47 -1.79 2.48; C16 4.07 3.10 3.07; H17 4.27 4.16 3.28; H18 3.63 2.62 3.97; H19 5.02 2.60 2.83; C20 3.08 2.96 1.91; O21 2.89 1.60 1.58; C22 1.74 3.61 2.13; H23 1.84 4.62 2.55; C24 0.61 2.91 2.77; C25 -0.46 3.78 3.39; H26 -0.43 4.81 3.01; H27 -1.45 3.34 3.22; H28 -0.29 3.80 4.49; O29 0.47 1.66 2.93; Ir(s) -1.44 -1.49 0.19; Ir(s) -1.41 1.28 0.05; Ir(s) 1.37 -1.45 0.08; Ir(s) 1.34 1.26 0.02; Ir(s) -1.41 -4.22 0.02; Ir(s) 1.32 -4.22 0.08; Ir(s) 4.00 3.92 0.11; Ir(s) 4.17 1.21 0.03; Ir(s) 1.29 3.99 0.05"}}, "notes": ["Whatever has over nine atoms other than H is in a wider cell than the rest. Each energy is taken against its own cell's clean slab."], "run_times": ["a search for a fragment's poses with the learned potential PET-MAD (154 atoms): 1,747 s on 16 vCPUs (AMD EPYC).", "a search for a step's saddles with the learned potential PET-MAD, 2 runs (154 atoms): 2,687 to 5,141 s each on 16 vCPUs (AMD EPYC, Intel Xeon).", "rev-vdW-DF2 search for a saddle and its ends in our DFT code, with the learned potential PET-MAD choosing the steps, 2 runs (154 atoms): 1,634 to 1,678 s each on 16 vCPUs (AMD EPYC, Intel Xeon).", "rev-vdW-DF2 relaxation of a slab in our DFT code (125 atoms): 186 s on 16 vCPUs (Intel Xeon).", "a run of our DFT code that needed more memory, 2 runs (125 to 154 atoms): 301 to 450 s each on 16 vCPUs (AMD EPYC, Intel Xeon).", "rev-vdW-DF2 single point on a slab in our DFT code, with a search for lower electronic states, 2 runs (125 to 154 atoms): 668 to 863 s each on 32 vCPUs (AMD EPYC, Intel Xeon).", "r²SCAN+rVV10 single point on a slab in our DFT code, with a search for lower electronic states, 2 runs (125 to 154 atoms): 405 to 584 s each on 16 vCPUs (AMD EPYC).", "optB88-vdW single point on a slab in our DFT code, with a search for lower electronic states, 2 runs (125 to 154 atoms): 155 to 190 s each on 16 vCPUs (AMD EPYC).", "RPBE single point on a slab in our DFT code, with a search for lower electronic states, 2 runs (125 to 154 atoms): 231 to 382 s each on 16 vCPUs (Intel Xeon).", "rev-vdW-DF2 single point on a slab in our DFT code, with a search for lower electronic states (125 atoms): 291 s on 16 vCPUs (Intel Xeon).", "searches for saddles and their ends with a learned potential, and not DFT (154 atoms): 43 s on one shared H100.", "rev-vdW-DF2 force constants of an adsorbate by finite differences in our DFT code, 5 runs (154 atoms): 1,476 to 3,638 s each on 16 vCPUs (AMD EPYC, Intel Xeon)."]}